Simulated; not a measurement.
{"series": "The resistance of the (10-14)[1-210] symmetric tilt boundary in hcp conductors", "what_changes": "the conductor, and with it any crystal structure and the boundary's lowest form, such as which element lies on its plane", "about": "These values are gathered from the members' own records, and the series may have further members that aren't given here. A pair of members is compared in the methods that have both. The methods disagree on it if two put it in opposite orders, each by more than any stated margin, and it's otherwise too close to tell if one is within that margin. Signs are counted likewise. A percentage is null where the mean size is within the margin. Agreement between methods doesn't show that they're right.", "quantities": [{"quantity": "the specific resistance at 300 K, in fΩ m²", "methods_and_checks": [{"for": ["Co (hcp)"], "about": "The resistance leaves out the perfect crystals' ballistic one. In a magnet each spin's resistance is found alone, and the two are combined in parallel. This method missed its lab check. As a share of what measured polycrystals show for each boundary crossed, which is itself uncertain by up to twofold, the median resistance of clean coincidence boundaries was about 90% in Al, 20% in Cu and 20% in Ni. Against less certain measurements it was about 50% in Au and 80% in Mo. Aluminium's coherent twin resisted 9 times as much as in its one measurement, in each of two programs. Earlier studies by this method missed too, as real boundaries in bulk metals resisted more than the calculated ones."}, {"for": ["Hf (hcp)", "Os (hcp)", "Re (hcp)"], "about": "Landauer transmission from plane-wave DFT, in r²SCAN, PBEsol, LAK (the meta-GGA of Lebeda, Aschebrock and Kümmel) and PBEsol+SOC (with spin–orbit coupling), across one flat, ordered boundary that r²SCAN relaxed from potentials' proposals. The resistance leaves out the perfect crystals' ballistic one. This method missed its lab check. As a share of what measured polycrystals show for each boundary crossed, which is itself uncertain by up to twofold, the median resistance of clean coincidence boundaries was about 90% in Al, 20% in Cu and 20% in Ni. Against less certain measurements it was about 50% in Au and 80% in Mo. Aluminium's coherent twin resisted 9 times as much as in its one measurement, in each of two programs. Earlier studies by this method missed too, as real boundaries in bulk metals resisted more than the calculated ones."}, {"for": ["Ru (hcp)", "Zr (hcp)"], "about": "Landauer transmission from plane-wave DFT, in r²SCAN, PBEsol and LAK (the meta-GGA of Lebeda, Aschebrock and Kümmel), across one flat, ordered boundary that r²SCAN relaxed from potentials' proposals. The resistance leaves out the perfect crystals' ballistic one. This method missed its lab check. As a share of what measured polycrystals show for each boundary crossed, which is itself uncertain by up to twofold, the median resistance of clean coincidence boundaries was about 90% in Al, 20% in Cu and 20% in Ni. Against less certain measurements it was about 50% in Au and 80% in Mo. Aluminium's coherent twin resisted 9 times as much as in its one measurement, in each of two programs. Earlier studies by this method missed too, as real boundaries in bulk metals resisted more than the calculated ones."}, {"for": ["Ti (hcp)"], "about": "Landauer transmission from plane-wave DFT, in r²SCAN, PBEsol and LDA, across one flat, ordered boundary that r²SCAN relaxed from potentials' proposals. The resistance leaves out the perfect crystals' ballistic one. This method missed its lab check. As a share of what measured polycrystals show for each boundary crossed, which is itself uncertain by up to twofold, the median resistance of clean coincidence boundaries was about 90% in Al, 20% in Cu and 20% in Ni. Against less certain measurements it was about 50% in Au and 80% in Mo. Aluminium's coherent twin resisted 9 times as much as in its one measurement, in each of two programs. Earlier studies by this method missed too, as real boundaries in bulk metals resisted more than the calculated ones."}], "members": [{"member": "Co (hcp)"}, {"member": "Hf (hcp)", "r²SCAN": 2.64, "PBEsol": 2.77, "LAK": 2.6, "PBEsol+SOC": 2.84}, {"member": "Os (hcp)", "note": "In the transmission's longer slab r²SCAN leaves a force of 0.25 eV/Å on a relaxed atom.", "r²SCAN": 0.811, "PBEsol": 0.796, "LAK": 0.86, "PBEsol+SOC": 0.828}, {"member": "Re (hcp)", "note": "In the transmission's longer slab r²SCAN leaves a force of 0.17 eV/Å on a relaxed atom.", "r²SCAN": 0.806, "PBEsol": 0.774, "LAK": 0.893, "PBEsol+SOC": 1.22}, {"member": "Ru (hcp)", "note": "In the transmission's longer slab r²SCAN leaves a force of 0.14 eV/Å on a relaxed atom.", "r²SCAN": 0.507, "PBEsol": 0.508, "LAK": 0.509}, {"member": "Ti (hcp)", "note": "In PBEsol and LDA: the program warned of lost moment.", "r²SCAN": 2.33, "PBEsol": 2.24, "LDA": 2.25}, {"member": "Zr (hcp)", "note": "Its disturbed atoms lie in separate layers, or spread over more than 9 Å, so it may include a fault beside the named boundary, and its values are those of the whole. The bicrystal in which it was searched was distorted even in its grains' middles, so thicker grains may have another form. An atom moved by 0.3 Å in the last relaxation, so this form differs from the bicrystal's.", "r²SCAN": 2.92, "PBEsol": 2.84, "LAK": 2.97}]}]}